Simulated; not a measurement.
{"formula": "Sc3CoB7", "space_group": "Cmcm", "property": "optical response and colour of a metal", "method": {"name": "r²SCAN", "program": "dft", "known_error": "In our tests on 21 metals, its reflectance near 633 nm missed the measured one by 4 percentage points in the median, but by 19 to 28 in copper, TiN and AuAl₂, and in an earlier test by 38 in VN."}, "notes": ["The spectrum is that of independent particles, without local fields or spin–orbit coupling. The free electrons' damping isn't calculated, but taken as 0.1 eV. The transitions between bands are smeared by 0.1 eV, and their lifetimes, which would smooth peaks and dips, are left out.", "A reflectance is a flat surface's at normal incidence, and the colour is that of its mirror reflection in daylight. They and ε are means over polarisations. The film is free-standing and has that mean ε, and the sunlight is AM1.5G. The sphere is far smaller than the wavelength, and a value for a range is a mean over photon energy. The dip is the lowest clear local minimum from 390 to 750 nm, and its place is only rough.", "The lowest plasmon is taken as the first energy at which ε₁ rises through zero with an ε₂ under 2, or under 5 if that zero is sharp. The strongest peak of energy loss can lie far higher. Over 8 eV ε₁ often grazes zero, so the plasmon can be many eV wide, and another zero could have counted. Its energy hasn't been tested against measurement.", "The remaining notes are on the crystal's structure and ground state.", "r²SCAN puts the magnetic metals Cr, Fe and Co too low in energy beside many of their compounds, so one that has been made can seem unstable, most of all where that element is among its competing phases."], "structure": {"cell": {"a": 3.216, "b": 14.831, "c": 8.941}, "sites": [["Sc", "4c", 0, 0.2472, 0.25], ["Sc", "8f", 0, 0.1067, 0.5571], ["Co", "4c", 0, 0.0511, 0.25], ["B", "4c", 0, 0.4484, 0.25], ["B", "8f", 0, 0.2719, 0.5332], ["B", "8f", 0, 0.3686, 0.652], ["B", "8f", 0, 0.482, 0.596]], "relaxed_in": "r²SCAN", "starting_structure": "a calculated one from the Alexandria database"}, "values": {"unscreened_plasma_energy_of_free_electrons_eV": 2.34, "least_unscreened_plasma_energy_over_polarisations_eV": 1.88, "polarisation_of_plasmon_and_onset": "along a", "lowest_plasmon_eV": 20.38, "interband_onset_eV": null, "reflectance_percent": {"450 nm": 45, "550 nm": 42, "633 nm": 42, "650 nm": 42}, "permittivity_at_633_nm": {"ε1": 7.3, "ε2": 14}, "dip_in_reflectance": {"wavelength_nm": 510, "reflectance_percent": 41}, "interband_ε2": {"0.5 eV": 45, "0.75 eV": 36, "1 eV": 20, "1.25 eV": 16, "1.5 eV": 15, "2 eV": 14, "3 eV": 16, "5 eV": 8.4}, "colour_CIELAB": {"L*": 71, "a*": 2, "b*": -2, "C*": 3}, "sunlight_absorbed_by_an_opaque_piece_percent": 53, "daylight_through_a_10_nm_film_percent": 32, "width_of_hyperbolic_range_eV": 0.0, "absorption_of_a_small_sphere_in_water_um2_per_um3": {"400 to 700 nm": 12, "700 to 1350 nm": 6.8}, "mean_interband_ε2_from_800_to_2500_nm": 25}, "ground_state": {"method": "r²SCAN", "program": "dft", "energy_above_hull_meV_per_atom": 27, "magnetic_order": "none"}, "notes_on_the_results": {"notes": ["The free electrons' plasma energy is 2.34 eV (3.0 along a, 1.9 along b and 1.9 along c). The plasmon is given for light polarised along a, where the crystal conducts best. That polarisation's ε₁ first rises through zero at 1.04 eV, but with an ε₂ of 17 that is too damped to count as a plasmon. The lowest zero that is sharp, or has little loss, is the plasmon at 20.38 eV.", "Up to 8 eV, the mean ε₂ of the transitions between bands has a local peak of 16 at 2.9 eV. For light polarised along a, the ε₂ of the transitions between bands is already over 1 at 0.3 eV, the lowest energy that is looked at, so no onset is given. A clear window, in which it stays under 1 just above the plasmon, is looked for only where the plasmon lies under 5 eV.", "At 633 nm, depending on the polarisation, it reflects 42% along a, 45% along b and 40% along c, a contrast of 6 points by the unrounded values.", "The absorption of a small sphere of it in water has no strong, clear peak between 0.5 and 5 eV, but rises to 51 μm² per μm³ by 5 eV. The sphere's plasmon needs ε₁ near −3.5 and a small ε₂.", "From 5.97 eV to 8 eV, the highest that is looked at, ε₁ is negative for one polarisation and positive for another, and that is the widest of several such stretches. But to count as hyperbolic it has to be larger in size than ε₂ in both, and no such range is 0.05 eV wide. Within that stretch it comes nearest at 6.48 eV, where ε is −1.0 + 6.5i along a, 1.0 + 6.7i along b and 0.15 + 7.0i along c."]}, "run_times": {"this_property": ["r²SCAN single point with independent-particle optics (22 atoms, 270 k-points, 186 bands, k·p interpolation between the k-points): 49 s on 16 vCPUs (AMD EPYC)."]}}